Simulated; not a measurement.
{"formula": "Y5In2Ge2", "space_group": "Cmce", "property": "relaxed structure and formation energy", "method": {"name": "r²SCAN", "program": "dft", "known_error": "On alloys and other crystals with few anions or none in our tests, it missed measured formation enthalpies by 0.05 eV per atom and volumes by 1.5% on average. Its competing phases and elements may have used any of our builds. Put on one zero, their energies agreed within 0.13 meV per atom in nine of ten, but about one magnetic run in fifty ended in another state."}, "notes": ["A learned potential took the relaxation's first steps, and DFT finished it. No distortion of lower symmetry was looked for, except any that an order of spins or orbitals brings, so the crystal may be unstable against one.", "The hull is built from a list of measured and predicted phases of these elements, in the same method. Most of those were relaxed by a learned potential and then loosely by DFT, which in a few left the potential's cell as it was.", "In our tests the cohesive energies of 22 transition metals missed by 0.4 eV per atom on average, and a compound carries its elements' errors in proportion.", "The states at the Fermi level are averaged over about 0.1 eV.", "A label such as Y1 counts that element's sites, in the structure's order.", "The formation energy is relative to hcp Y (ferromagnetic in r²SCAN, unlike the real metal; the moments lower that metal by about 40 meV per Y atom), tetragonal In and diamond Ge.", "Our list of phases has no other structure of this formula, so none was compared."], "structure": {"cell": {"a": 15.631, "b": 7.902, "c": 7.777}, "sites": [["Y", "4a", 0, 0, 0], ["Y", "16g", 0.1259, 0.1718, 0.3332], ["In", "8d", 0.2139, 0, 0], ["Ge", "8f", 0, 0.1374, 0.6404]], "relaxed_in": "r²SCAN", "before_relaxation": {"source": "a calculated one from the Alexandria database", "space_group": "Cmce", "cell": {"a": 15.741, "b": 7.838, "c": 7.793}, "sites": [["Y", "4a", 0, 0, 0], ["Y", "16g", 0.1258, 0.1751, 0.3285], ["In", "8d", 0.2161, 0, 0], ["Ge", "8f", 0, 0.1321, 0.6347]]}}, "values": {"formation_energy_eV_per_atom": -0.753, "energy_above_hull_meV_per_atom": 78, "cohesive_energy_eV_per_atom": 4.44, "band_gap_eV": 0.0, "states_at_fermi_level_per_eV_per_atom": 0.66, "unenhanced_sommerfeld_coefficient_mJ_per_K2_per_mol_of_atoms": 1.55, "density_g_per_cm3": 5.67, "volume_Å3_per_atom": 26.68, "magnetic_order": "none", "dimensions_of_bonding": 3, "is_polar": false, "nearest_neighbours_Å": {"Y–Ge": 2.9, "Y–In": 3.13}, "neighbours": {"Y1": "4 Ge (2 at 3.00 and 2 at 3.07 Å), 2 In at 3.34 Å and 8 Y (4 at 3.50 and 4 at 3.53 Å)", "Y2": "3 Ge (1 at 2.90, 1 at 3.11 and 1 at 3.14 Å), 3 In (1 at 3.13, 1 at 3.21 and 1 at 3.23 Å) and 2 Y at 3.50 and 3.53 Å", "In": "7 Y at 3.13 to 3.34 Å", "Ge": "8 Y at 2.90 to 3.14 Å and 1 Ge at 3.08 Å"}, "lowest_mixture_of_other_formulas": [{"formula": "Y11In6Ge4", "space_group": "I4/mmm", "share_of_atoms": 0.667, "formation_energy_eV_per_atom": -0.823, "structure_is_from": "the Materials Project"}, {"formula": "Y5Ge3", "space_group": "P6_3/mcm", "share_of_atoms": 0.254, "formation_energy_eV_per_atom": -0.927, "structure_is_from": "the Materials Project"}, {"formula": "Y3In2", "space_group": "I4/mcm", "share_of_atoms": 0.079, "formation_energy_eV_per_atom": -0.592, "structure_is_by_analogy": true}], "energy_above_that_mixture_meV_per_atom": 78}, "notes_on_the_results": {"notes": ["No lower state came from starting with parallel or opposed spins. The first, coarse run had moments, which died in the relaxation."]}, "run_times": {"relaxation_and_ground_state": ["The learned potential PET-MAD, first guess at the structure, which DFT may not use (18 atoms): 16 s on 4 vCPUs (AMD EPYC).", "r²SCAN single point, 2 runs (18 atoms): 13 s (16 k-points, spin-polarised) and 25 s (90 k-points, light settings) on 4 vCPUs.", "r²SCAN single point, 9 runs (18 atoms): from 11 s to 58 s (both of those: 90 k-points, spin-polarised, light settings) on 16 vCPUs, summing to 4.5 min.", "r²SCAN relaxation, 2 runs (18 atoms, 90 k-points, spin-polarised, 6 steps): 35 to 76 s each on 16 vCPUs (AMD EPYC).", "r²SCAN single point with band energies (18 atoms, 90 k-points, bands at 95 k-points): 24 s on 16 vCPUs (Intel Xeon).", "Together these used 1.9 vCPU-hours."]}}